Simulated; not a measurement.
{"material": "amorphous Si₀.₈Al₀.₂O₁.₉ on monolayer MoSe₂", "family": "amorphous insulators on monolayer channels", "design": {"channel": "MoSe2", "host": "Si", "guest": "Al", "share": 0.2, "nitrogen": 0}, "what": "one cell of amorphous Si₀.₈Al₀.₂O₁.₉", "formula": "Al8O76Si32", "method": "Quenched from the melt with the learned potential PET-MAD, which also gave the vibrations, and relaxed with its cell in r²SCAN (our DFT code). The gap with vibrations is from one snapshot, so its difference from the gap at rest is noisy. A gap is at Γ. It passes over one filled level for every 20 anions, and up to as many empty ones that are spread over fewer than ten atoms. The optical permittivity is from r²SCAN in VASP.", "check_against_measurements": {"summary": "This method failed its check, against 20 barriers for holes by photoemission on MoS₂ and WS₂ of one or more layers. A change of insulator was 1.31 eV off (root mean square), where 0.5 was allowed and predicting no change gives 1.28. The values were 1.0 eV off, and the worst, one each of TiO₂ and ZnO, 2.5 eV. Three changes of channel on silica were 0.95 eV off, against 0.57. Six conduction edges by internal photoemission were from 0.4 eV too low to 1.4 eV too high. These figures are from before hydrogen was tethered to the anions in the melt. The channel's gap, which the barrier for electrons subtracts, is unchecked, as are the density, the permittivity and the bonds.", "properties": {}}, "caveats": ["By our own rule, a cell is partly crystallised if its cations' strongest Bragg peak is over half a perfect crystal's. Glassy ones have 0.15 to 0.4 of it, and some lie between.", "The hybrid's gaps of these glasses can miss those of real films by about 2 eV either way. Silica's is 9.9 eV against a measured 8.9 (Afanas'ev and Stesmans, 2000)."], "quench_ps": 13.8, "partly_crystallised": false, "density_g_cm3": 2.239, "optical_permittivity_zz": 2.146, "gap_ev": {"r2scan": 5.247, "hse06": 6.371, "dielectric_dependent_pbe0": 9.376, "dielectric_dependent_pbe0_with_vibrations": 8.981}, "cations": {"Al": {"anions_around": 4.0, "median_bond_angstrom": 1.745}, "Si": {"anions_around": 4.0, "median_bond_angstrom": 1.62}}, "largest_force_left_ev_angstrom": 0.037, "structure_from_learned_potential": {"lattice_angstrom": [[12.028, 0.0, 0.0], [0.0, 12.028, 0.0], [0.0, 0.0, 12.028]], "sites_fractional": [["O", 0.3334, 0.3513, 0.9265], ["O", 0.6697, 0.3383, 0.9118], ["O", 0.4737, 0.6195, 0.9578], ["O", 0.3865, 0.7791, 0.1552], ["Si", 0.4445, 0.6287, 0.4573], ["O", 0.6695, 0.1914, 0.5016], ["O", 0.5779, 0.9885, 0.9782], ["Si", 0.67, 0.8696, 0.3526], ["Si", 0.7269, 0.415, 0.0032], ["Si", 0.6404, 0.8874, 0.6103], ["O", 0.0068, 0.0489, 0.8037], ["Al", 0.8077, 0.8177, 0.7792], ["Si", 0.1458, 0.8855, 0.3854], ["O", 0.2262, 0.2714, 0.0732], ["Si", 0.6743, 0.8951, 0.9823], ["O", 0.1855, 0.5104, 0.2842], ["Si", 0.9347, 0.3201, 0.4285], ["Si", 0.9915, 0.4114, 0.0428], ["Si", 0.9997, 0.1891, 0.5641], ["Si", 0.8326, 0.6599, 0.3135], ["O", 0.9768, 0.4404, 0.4671], ["O", 0.7594, 0.9029, 0.8804], ["O", 0.0081, 0.2906, 0.1071], ["O", 0.7188, 0.7989, 0.6693], ["Si", 0.1856, 0.8359, 0.6271], ["Si", 0.9966, 0.5702, 0.4966], ["O", 0.4607, 0.3187, 0.1109], ["O", 0.7335, 0.5749, 0.3134], ["O", 0.4206, 0.6756, 0.3329], ["O", 0.204, 0.1562, 0.8116], ["O", 0.1745, 0.9443, 0.8744], ["Al", 0.1648, 0.1399, 0.3597], ["O", 0.0462, 0.2235, 0.4326], ["O", 0.5749, 0.5957, 0.4626], ["O", 0.0936, 0.1134, 0.9998], ["O", 0.0265, 0.8288, 0.3491], ["Si", 0.3838, 0.6537, 0.8652], ["Si", 0.4589, 0.0503, 0.9632], ["O", 0.4242, 0.7261, 0.5445], ["O", 0.4743, 0.2859, 0.4598], ["O", 0.795, 0.7967, 0.3491], ["O", 0.4786, 0.3782, 0.772], ["O", 0.1877, 0.816, 0.4941], ["O", 0.5776, 0.8174, 0.2733], ["O", 0.484, 0.095, 0.5482], ["Si", 0.9208, 0.8345, 0.2714], ["O", 0.0305, 0.5127, 0.1288], ["O", 0.7384, 0.9246, 0.0973], ["O", 0.0807, 0.4084, 0.9429], ["O", 0.3229, 0.5408, 0.8238], ["O", 0.7083, 0.9879, 0.3046], ["O", 0.1272, 0.0122, 0.4129], ["Si", 0.3558, 0.4103, 0.8056], ["Si", 0.1216, 0.0684, 0.8764], ["O", 0.3842, 0.0958, 0.0644], ["O", 0.6711, 0.4029, 0.4494], ["Si", 0.6306, 0.5091, 0.3769], ["O", 0.1277, 0.9547, 0.6479], ["O", 0.2323, 0.8649, 0.2852], ["O", 0.2513, 0.3625, 0.7323], ["O", 0.9044, 0.954, 0.2199], ["Al", 0.229, 0.5393, 0.4132], ["Si", 0.1563, 0.5592, 0.1621], ["O", 0.8625, 0.4235, 0.005], ["Al", 0.2151, 0.4004, 0.9958], ["O", 0.6318, 0.8612, 0.4774], ["O", 0.9476, 0.6295, 0.6082], ["O", 0.1698, 0.6951, 0.1681], ["O", 0.3059, 0.8407, 0.6811], ["O", 0.8908, 0.2661, 0.5455], ["O", 0.6288, 0.2576, 0.2958], ["O", 0.9551, 0.0666, 0.5919], ["O", 0.3151, 0.1997, 0.6174], ["O", 0.6809, 0.0141, 0.6226], ["Si", 0.7817, 0.0088, 0.1905], ["Si", 0.2187, 0.2358, 0.7023], ["Si", 0.39, 0.185, 0.505], ["Si", 0.4855, 0.7284, 0.2286], ["O", 0.0961, 0.2321, 0.644], ["O", 0.2957, 0.7494, 0.9039], ["Al", 0.3778, 0.2397, 0.0287], ["Si", 0.0035, 0.984, 0.686], ["O", 0.2301, 0.8808, 0.0637], ["Al", 0.5612, 0.3549, 0.1963], ["O", 0.5462, 0.4661, 0.2853], ["Si", 0.5885, 0.6424, 0.0222], ["O", 0.356, 0.5305, 0.4732], ["O", 0.1283, 0.1471, 0.2223], ["O", 0.8975, 0.7159, 0.2067], ["Al", 0.5665, 0.2738, 0.8275], ["Si", 0.6073, 0.1259, 0.6037], ["O", 0.4789, 0.1761, 0.9063], ["Si", 0.2533, 0.8015, 0.1682], ["O", 0.3863, 0.9504, 0.9048], ["O", 0.9321, 0.8657, 0.6864], ["O", 0.6074, 0.1969, 0.7138], ["O", 0.5584, 0.6456, 0.1537], ["O", 0.6339, 0.7654, 0.9881], ["O", 0.6765, 0.542, 0.0042], ["O", 0.5169, 0.8838, 0.6619], ["Si", 0.4268, 0.7868, 0.663], ["O", 0.9012, 0.7071, 0.8048], ["O", 0.7912, 0.1367, 0.1652], ["O", 0.2441, 0.5167, 0.0724], ["Si", 0.9794, 0.7238, 0.6994], ["Si", 0.1124, 0.2015, 0.1031], ["Al", 0.7651, 0.2626, 0.2259], ["O", 0.9263, 0.6295, 0.3993], ["O", 0.2995, 0.1661, 0.4081], ["O", 0.8641, 0.3118, 0.3188], ["Si", 0.6068, 0.284, 0.4302], ["O", 0.1271, 0.5876, 0.497], ["O", 0.7007, 0.3605, 0.1307], ["O", 0.4541, 0.701, 0.7607], ["O", 0.1116, 0.7426, 0.693], ["Si", 0.2757, 0.8801, 0.9364]]}, "structure_after_r2scan": {"lattice_angstrom": [[11.859, -0.087, -0.061], [-0.087, 11.987, -0.152], [-0.061, -0.152, 12.162]], "sites_fractional": [["O", 0.3349, 0.3545, 0.927], ["O", 0.6667, 0.3327, 0.9159], ["O", 0.4686, 0.6193, 0.956], ["O", 0.3899, 0.7855, 0.1587], ["Si", 0.4483, 0.6324, 0.4564], ["O", 0.6724, 0.1954, 0.5011], ["O", 0.5791, 0.9858, 0.963], ["Si", 0.6777, 0.8662, 0.3614], ["Si", 0.723, 0.412, 0.0083], ["Si", 0.6455, 0.8896, 0.6156], ["O", 0.0017, 0.051, 0.7986], ["Al", 0.8132, 0.8173, 0.7889], ["Si", 0.1476, 0.89, 0.3821], ["O", 0.2274, 0.2688, 0.0694], ["Si", 0.6734, 0.8927, 0.9856], ["O", 0.1843, 0.5172, 0.2865], ["Si", 0.9332, 0.3193, 0.4322], ["Si", 0.991, 0.411, 0.0445], ["Si", 0.9977, 0.1838, 0.5598], ["Si", 0.8393, 0.6562, 0.3089], ["O", 0.9755, 0.4404, 0.4724], ["O", 0.7732, 0.8979, 0.898], ["O", 0.0077, 0.291, 0.1072], ["O", 0.7172, 0.804, 0.6836], ["Si", 0.1859, 0.8402, 0.6214], ["Si", 0.9989, 0.572, 0.4929], ["O", 0.4603, 0.3197, 0.1094], ["O", 0.7377, 0.5709, 0.3117], ["O", 0.4187, 0.6782, 0.3343], ["O", 0.2045, 0.15, 0.812], ["O", 0.1638, 0.9393, 0.8755], ["Al", 0.1628, 0.142, 0.3568], ["O", 0.0445, 0.2231, 0.4316], ["O", 0.5814, 0.6046, 0.4597], ["O", 0.0887, 0.1123, 0.9975], ["O", 0.029, 0.8301, 0.3412], ["Si", 0.3809, 0.6551, 0.862], ["Si", 0.4588, 0.0485, 0.9567], ["O", 0.4268, 0.7274, 0.5471], ["O", 0.4744, 0.288, 0.4681], ["O", 0.8026, 0.7935, 0.3487], ["O", 0.4784, 0.3772, 0.7725], ["O", 0.1893, 0.8214, 0.4889], ["O", 0.5819, 0.8148, 0.2823], ["O", 0.4868, 0.092, 0.5409], ["Si", 0.9216, 0.8331, 0.2644], ["O", 0.0299, 0.5146, 0.1302], ["O", 0.7167, 0.9248, 0.1091], ["O", 0.0807, 0.407, 0.9463], ["O", 0.3211, 0.5403, 0.8173], ["O", 0.7167, 0.9861, 0.3174], ["O", 0.124, 0.0163, 0.4116], ["Si", 0.3545, 0.409, 0.8062], ["Si", 0.1168, 0.0661, 0.875], ["O", 0.3903, 0.0955, 0.0609], ["O", 0.6718, 0.4077, 0.4519], ["Si", 0.633, 0.5113, 0.3778], ["O", 0.1272, 0.9587, 0.6448], ["O", 0.2358, 0.875, 0.2831], ["O", 0.2494, 0.3551, 0.734], ["O", 0.9026, 0.9503, 0.2116], ["Al", 0.2319, 0.5423, 0.4143], ["Si", 0.1575, 0.5623, 0.1649], ["O", 0.86, 0.4223, 0.008], ["Al", 0.2169, 0.3998, 0.9992], ["O", 0.644, 0.8536, 0.4852], ["O", 0.9407, 0.6368, 0.5963], ["O", 0.1714, 0.6988, 0.169], ["O", 0.3064, 0.8462, 0.6787], ["O", 0.8902, 0.2639, 0.5462], ["O", 0.6242, 0.26, 0.2988], ["O", 0.9493, 0.0613, 0.5848], ["O", 0.318, 0.1907, 0.6201], ["O", 0.6874, 0.0178, 0.6197], ["Si", 0.7768, 0.0066, 0.1977], ["Si", 0.2197, 0.2267, 0.703], ["Si", 0.3905, 0.1831, 0.5066], ["Si", 0.4858, 0.7297, 0.2321], ["O", 0.0969, 0.2209, 0.642], ["O", 0.2889, 0.7471, 0.9016], ["Al", 0.3788, 0.2383, 0.0244], ["Si", 0.0007, 0.9855, 0.6809], ["O", 0.2301, 0.8815, 0.0629], ["Al", 0.5582, 0.3558, 0.1997], ["O", 0.543, 0.4675, 0.2891], ["Si", 0.5843, 0.6408, 0.0238], ["O", 0.3618, 0.5299, 0.4707], ["O", 0.1279, 0.149, 0.2198], ["O", 0.8957, 0.7129, 0.2003], ["Al", 0.5642, 0.2718, 0.8254], ["Si", 0.6106, 0.1269, 0.5995], ["O", 0.4747, 0.1739, 0.9002], ["Si", 0.2552, 0.8071, 0.1682], ["O", 0.3795, 0.9491, 0.9007], ["O", 0.9306, 0.8655, 0.6853], ["O", 0.6068, 0.1972, 0.7107], ["O", 0.5549, 0.6459, 0.1538], ["O", 0.632, 0.7621, 0.9878], ["O", 0.671, 0.5382, 0.0084], ["O", 0.5192, 0.8898, 0.663], ["Si", 0.428, 0.791, 0.6646], ["O", 0.9073, 0.706, 0.8007], ["O", 0.7862, 0.1342, 0.1717], ["O", 0.2468, 0.5158, 0.0788], ["Si", 0.9782, 0.7262, 0.6925], ["Si", 0.1113, 0.201, 0.1016], ["Al", 0.7614, 0.2624, 0.2293], ["O", 0.9404, 0.6245, 0.3861], ["O", 0.2983, 0.169, 0.4091], ["O", 0.8617, 0.3119, 0.3227], ["Si", 0.6067, 0.287, 0.4334], ["O", 0.1318, 0.5875, 0.5016], ["O", 0.6991, 0.3593, 0.1347], ["O", 0.4527, 0.7077, 0.7627], ["O", 0.112, 0.7451, 0.6835], ["Si", 0.2686, 0.8782, 0.9351]]}, "run_times": ["r²SCAN and HSE06 on the channel in our DFT code, 2 runs (3 to 12 atoms): 10 to 58 s each on 16 vCPUs (AMD EPYC).", "melt, quench and vibrations of the glass with PET-MAD, 6 runs (116 atoms): 2,184 to 2,346 s each on 4 vCPUs (AMD EPYC).", "r²SCAN relaxation of the glass in our DFT code, 6 runs (116 atoms): 107 to 225 s each on 16 vCPUs (AMD EPYC, Intel Xeon).", "levels of the glass in our DFT code, once with HSE06 and twice with dielectric-dependent PBE0, 6 runs (116 atoms): 189 to 423 s each on 16 vCPUs (AMD EPYC).", "melt and quench of the film with PET-MAD, 16 runs (157 atoms): 2,177 to 3,056 s each on 4 vCPUs (AMD EPYC).", "relaxation of the sheet on the film with PET-MAD and D3, 16 runs (193 atoms): 630 to 1,792 s each on 4 vCPUs (AMD EPYC).", "r²SCAN+rVV10 relaxation of the stack in our DFT code, 16 runs (193 atoms): 75 to 249 s each on 16 vCPUs (AMD EPYC, Intel Xeon)."]}